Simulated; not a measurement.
{"compound": "Zr(C13H14)Br2", "formula": "C13H14Br2Zr", "g_per_mol": 421.3, "ligands_with_charges_guessed_from_their_bond_lengths": {"C13H14": "CC(C)(c1ccc[cH-]1)c1ccc[cH-]1, bound by 10 C", "Br": "[Br-], bound by 1 Br"}, "crystal": "The start is a measured structure (at 150 K, Erben et al., 2005, doi:10.1107/S1600536805034690; COD 2207135). As it's used here, it's in P2_1/m and is made of molecules, with 2 C13H14Br2Zr in a primitive cell.", "method": "Plane-wave PAW DFT in VASP 6.6.1, at 520 eV, without spin–orbit coupling. rev-vdW-DF2 relaxed the crystal, with its cell and in its starting symmetry unless a mode at Γ proved clearly unstable, and the free molecule. r²SCAN-D4, r²SCAN+rVV10 and, in all but the dearest crystals, PBE0-D4 are single points on those structures. The compound is taken to stay this crystal and to evaporate whole: melting, other crystal forms, the loss of a ligand and decomposition weren't calculated, so a value doesn't show that it can be sublimed. Each molecule is in a cube that keeps it over 9 Å from its images, with a dipole correction. The crystal's k-mesh is 2×2×2 for its energies, in a primitive cell of 7.3×8.7×10.4 Å. PBE0's exact exchange is cut off at 7 Å in both phases. No larger or smaller molecule was tried in the vapour. Every method shares rev-vdW-DF2's harmonic vibrations. The crystal has no thermal expansion or disorder, which overstates the entropy of sublimation and the pressure. The gas is ideal, with one conformer and any mirror image. Above its melting point the real pressure is the liquid's, which is lower. The vibrations come from finite differences, of 0.015 Å in the gas and 0.015 Å in the crystal, in a cell of 120 atoms at one k-point, with Phonopy and no dipole–dipole correction. Imaginary modes count as real, and none as under 8 cm⁻¹. By our own approximation, each group that can turn has a weak further spring, so that its entropy tends to a free rotor's and doesn't grow without limit.", "known_errors": ["In a check against measurements, rev-vdW-DF2 met our marks for enthalpies and temperatures, but missed our mark for changes between like compounds. They're mostly halides, carbonyls, cyclopentadienyls and β-diketonates, with no amide or alkoxide. Some vibrations, single points and gases' shapes were redone after its first scores.", "On 69 measured crystals the enthalpy's mean error was 13% in rev-vdW-DF2, 13% in r²SCAN-D4, 19% in r²SCAN+rVV10 and 11% in PBE0-D4, with biases of +8%, +3%, +17% and +3%. Part of that is the measurements', as two of one compound differ by 13% on average, in the 39 that have several. In rev-vdW-DF2 the change between 92 like pairs was off by 14 kJ/mol (81% of its mean size), with the right sign in 40 of the 53 changes of 10 kJ/mol or more.", "On 29, the kelvins at which a measured pressure is reached were off by 8%, 12%, 8% and 12%, in that order of methods, and the pressures by a mean 1.0, 1.6, 1.0 and 1.7 powers of ten. For the 16 metal-organics, hypothetical packings included, log10 of the calculated pressure over the measured one averaged +1.2, +1.9, +0.1 and +2.4, and 9 M(acac)3's entropies of sublimation were 12 to 20% too high, which r²SCAN+rVV10's high enthalpies offset.", "Hypothetical packings were off by 24% in 25 enthalpies and 15% in 6 temperatures, in rev-vdW-DF2. The worst temperature, ZrBr4's, was off by -44%.", "A second DFT program, our DFT code, repeated 44 early crystals' static energies on the same structures. It differed by a mean 1.5% in r²SCAN+rVV10, but was always lower in rev-vdW-DF2: by 4 to 7% for compounds with carbon, and by up to 18% for halides.", "In small crystals, 680 eV (six tested) or finer grids (five) moved the static energies by 0.6% at most. Another 3 Å on the least vacuum and the mesh's least repeat (eleven) moved them by up to 0.3%, or 2% in SbI3. A larger cell for the vibrations moved six crystals' entropies by up to 1.6%, and their lowest optical modes by up to 7%, but in 39 whose first cell had forces of over 0.04 eV/Å it moved the entropy by up to 6%, and in 17 of those a low mode by 10 to 58%. ", "For a random 30 early molecules of over 35 atoms, a longer search of the gas's shapes, from another seed, gained at most 0.6 kJ/mol (0.3% of the static energy). "], "spin": {"net_unpaired_electrons": "0", "about": "No other spin of the crystal's own molecule was calculated."}, "sublimation": [{"change": "Zr(C13H14)Br2, crystal → Zr(C13H14)Br2, gas", "static_energy_kJ_per_mol": {"rev-vdW-DF2": 126.7, "r²SCAN-D4": 107.0, "r²SCAN+rVV10": 127.6, "PBE0-D4": 112.2, "range": "20.6 kJ/mol, 17% of their mean size"}, "enthalpy_at_298_K_kJ_per_mol": {"rev-vdW-DF2": 122.6, "r²SCAN-D4": 103.0, "r²SCAN+rVV10": 123.6, "PBE0-D4": 108.1, "range": "20.6 kJ/mol, 18% of their mean size"}, "entropy_at_298_K_and_1_bar_J_per_mol_K": 200, "zero_point_change_kJ_per_mol": -1.3}], "vapour_pressure_over_the_crystal": {"°C": [25, 150, 200, 250], "log10_Pa": {"r²SCAN-D4": [-2.6, 2.7, 4.0, 5.1], "r²SCAN+rVV10": [-6.2, 0.1, 1.7, 3.0], "PBE0-D4": [-3.5, 2.1, 3.4, 4.5]}, "K_at_which_it_is_133_Pa_(1_Torr)": {"rev-vdW-DF2": 484, "r²SCAN-D4": 405, "r²SCAN+rVV10": 488, "PBE0-D4": 425, "range": "83 K, 18% of their mean size"}}, "parts_of_the_first_static_energy_kJ_per_mol": {"parting_the_rigid_molecules_in_rev-vdW-DF2": 129.0, "their_relaxing_in_the_gas_in_rev-vdW-DF2": -2.3, "the_D4_term_of_r²SCAN-D4": 58.7, "the_D4_term_of_PBE0-D4": 100.8}, "in_rev-vdW-DF2": {"mean_bonds_Å": {"measured": {"Zr–Br": 2.585, "Zr–C": 2.493}, "relaxed_crystal": {"Zr–Br": 2.599, "Zr–C": 2.506}, "gas": {"Zr–Br": 2.58, "Zr–C": 2.514}}, "crystal": {"density_g_per_cm3": 2.121, "short_contacts_between_molecules_Å": {"C···H": 2.59, "Br···H": 2.78, "H···H": 2.4}, "lowest_optical_modes_at_Γ_cm-1": "24 40 44 46 47 54 54 58 62 63 72 78", "space_group": "P2_1/m", "hall_symbol": "-P 2yb", "cell_Å_and_degrees": [7.268, 8.714, 10.415, 90.0, 91.181, 90.0], "fractional_sites": "Zr 0.3246 0.2500 0.8216; Br 0.6753 0.2500 0.8763; Br 0.1877 0.2500 0.0500; C 0.2359 0.2500 0.4184; C 0.9277 0.2500 0.5221; C 0.1366 0.2500 0.5467; C 0.3929 0.5302 0.7624; C 0.2179 0.5311 0.8180; C 0.3822 0.4377 0.6492; C 0.0976 0.4394 0.7400; C 0.1974 0.3839 0.6327; H 0.1962 0.1479 0.3619; H 0.3868 0.2500 0.4302; H 0.8873 0.3523 0.4662; H 0.8501 0.2500 0.6118; H 0.5160 0.5862 0.8011; H 0.1810 0.5885 0.9065; H 0.4971 0.4108 0.5875; H 0.9543 0.4146 0.7612"}, "gas": {"Zr(C13H14)Br2": {"search": "The learned potential OrbMol-v2 relaxed 16 shaken starts, with any groups turned, and no other isomer tried. DFT relaxed the shape that it has in the crystal's start, and the potential's lowest. They ended within 0.3 kJ/mol.", "ligand_atoms_at_bonding_distance": "Zr has 2 Br and 10 C", "dipole_D": 5.11, "symmetry_within_0.3_Å": {"symmetry_number": 2}, "lowest_modes_cm-1": "26 63 90 111 114 170 194 201 227 227 237 247", "structure_Å": "Zr -0.017 0.106 0.062; Br -2.208 1.441 0.337; Br 1.729 1.484 1.370; C -0.660 -3.361 -2.270; C 1.758 -3.334 -1.636; C 0.425 -2.589 -1.510; C -1.165 -1.480 1.730; C 0.196 -1.465 2.087; C -0.129 1.055 -2.326; C 1.232 1.070 -1.969; C -1.269 -2.009 0.410; C 0.945 -1.985 0.991; C -0.570 -0.300 -2.323; C 1.644 -0.276 -1.743; C 0.038 -2.354 -0.047; C 0.535 -1.139 -1.991; H -1.642 -2.872 -2.215; H -0.386 -3.448 -3.332; H -0.765 -4.374 -1.852; H 1.665 -4.347 -1.214; H 2.043 -3.421 -2.695; H 2.577 -2.826 -1.108; H -1.994 -1.118 2.332; H 0.614 -1.090 3.017; H -0.751 1.922 -2.531; H 1.857 1.951 -1.847; H -2.195 -2.110 -0.152; H 2.030 -2.063 0.956; H -1.588 -0.626 -2.525; H 2.636 -0.580 -1.417"}}}, "run_times": ["r²SCAN single point on a molecule, to choose its spin, in VASP (30 atoms): 53 s on 16 vCPUs (AMD EPYC).", "rev-vdW-DF2 relaxation of a crystal and its cell in VASP (60 atoms): 506 s on 16 vCPUs (AMD EPYC).", "rev-vdW-DF2 force constants of a crystal by finite differences in VASP (120 atoms): 4,491 s on 16 vCPUs (AMD EPYC).", "phonons and free energies from the force constants, in Phonopy (60 atoms): 4 s on 4 vCPUs (AMD EPYC).", "single points on a crystal, up to r²SCAN+rVV10, in VASP (60 atoms): 178 s on 16 vCPUs (Intel Xeon).", "single points on a crystal, up to PBE0, in VASP (60 atoms): 715 s on 16 vCPUs (AMD EPYC).", "rev-vdW-DF2 single point on a molecule in its crystal's shape, in VASP (30 atoms): 100 s on 16 vCPUs (AMD EPYC).", "a search of a molecule's shapes, with the learned potential OrbMol-v2 (30 atoms): 85 s on 8 vCPUs (AMD EPYC).", "rev-vdW-DF2 relaxation of a molecule in VASP, 2 runs (30 atoms): 604 to 619 s each on 16 vCPUs (AMD EPYC).", "rev-vdW-DF2 force constants of a molecule by finite differences in VASP, 2 runs (30 atoms): 1,348 to 1,602 s each on 16 vCPUs (AMD EPYC).", "single points on a molecule, up to r²SCAN+rVV10, in VASP (30 atoms): 339 s on 16 vCPUs (AMD EPYC).", "single points on a molecule, up to PBE0, in VASP (30 atoms): 146 s on 16 vCPUs (AMD EPYC)."]}